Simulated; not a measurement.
{"formula": "TaFeGa", "space_group": "Imma", "property": "a calculation that gave no result", "of": {"calculation": "magnetocrystalline anisotropy", "settings": {"functional": "r2SCAN", "self-consistent": false}}, "method": {"name": "magnetocrystalline anisotropy, for the crystal as relaxed in r²SCAN", "program": "dft"}, "notes": ["The remaining notes are on the crystal's structure and ground state.", "r²SCAN puts the magnetic metals Cr, Fe and Co too low in energy beside many of their compounds, so one that has been made can seem unstable, most of all where that element is among its competing phases.", "r²SCAN can give a metal moments that are too large, or that the real one lacks, and can choose the wrong order."], "caution": "The crystal's structure or ground state is in some doubt; see the notes after the results.", "structure": {"cell": {"a": 4.873, "b": 5.005, "c": 6.984}, "sites": [["Ta", "4e", 0, 0.25, 0.625], ["Fe", "4c", 0.25, 0.25, 0.25], ["Ga", "4a", 0, 0, 0]], "relaxed_in": "r²SCAN", "starting_structure": "a calculated one from the Alexandria database"}, "ground_state": {"method": "r²SCAN", "program": "dft", "energy_above_hull_meV_per_atom": 4, "magnetic_order": "ferromagnetic", "kind_of_order_is_decided_in_this_method": false}, "notes_on_the_results": {"notes": ["The anisotropy is not settled, since the spins' response to spin–orbit coupling comes out unstable. An unstable response may be the method's fault, or the calculated collinear order may be no minimum.", "The remaining notes are on the crystal's structure and ground state.", "The magnetic order is undecided, since the lowest states are too close to rank with confidence."]}, "run_times": {"this_calculation": ["r²SCAN single point with force-theorem magnetic anisotropy, stopped by an error, 3 runs (6 atoms, 8×8×8 k-mesh, spin-polarised): 26 to 54 s each on 16 vCPUs, summing to 2.1 min."]}}